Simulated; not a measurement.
{"formula": "RhPS", "space_group": "Pca2_1", "property": "electronic permittivity and Born charges", "method": {"name": "HSE06 perturbation theory, with the ions held, on the structure from r²SCAN", "program": "dft", "known_error": "In our tests of HSE06 on 19 crystals without moments, the electronic permittivity was typically 2% from the measured one, and at worst 35% too low."}, "notes": ["The indices and the reflectance, at normal incidence, hold well below the gap and above the vibrations, and the polarisability is by Clausius and Mossotti's relation. A single permittivity is a mean over directions, and the single index and the reflectance follow from the mean electronic permittivity. The principal indices are listed lowest first, and the birefringence is their spread.", "Tensors have x along a and y in the plane of a and b, and a Born tensor is that of the atom at its site's listed position, with a row for each direction of the field.", "The structure's stability wasn't tested in HSE06.", "The remaining notes are on the crystal's structure and ground state.", "The gap in r²SCAN is typically 20 to 30% too narrow, by our tests."], "caution": "Some of these results are doubtful; see the notes after them.", "structure": {"cell": {"a": 5.661, "b": 5.698, "c": 5.641}, "sites": [["Rh", "4a", 0.0091, 0.2408, 0], ["P", "4a", 0.1094, 0.1342, 0.387], ["S", "4a", 0.1096, 0.6431, 0.1043]], "relaxed_in": "r²SCAN", "starting_structure": "a calculated one from the Open Quantum Materials Database"}, "values": {"electronic_permittivity": 13.5, "refractive_index": 3.67, "principal_refractive_indices": [3.655, 3.681, 3.687], "birefringence": 0.031, "reflectance_below_the_gap": 0.327, "electronic_polarisability_Å3_per_formula_unit": 8.76, "electronic_permittivity_tensor": [[13.5, 0, 0], [0, 13.4, 0], [0, 0, 13.6]], "born_charges_e": [{"site": "Rh", "mean": -2.21, "tensor": [[-2.21, -0.52, 0.33], [-0.3, -2.15, 0.48], [0.47, 0.37, -2.28]]}, {"site": "P", "mean": 2.61, "tensor": [[2.62, -0.11, -0.59], [-0.58, 2.44, 0.46], [-0.25, 0.35, 2.75]]}, {"site": "S", "mean": -0.39, "tensor": [[-0.41, -0.32, 0.3], [-0.25, -0.29, -0.1], [0.3, -0.43, -0.48]]}]}, "ground_state": {"method": "r²SCAN", "program": "dft", "energy_above_hull_meV_per_atom": 0, "magnetic_order": "none"}, "notes_on_the_results": {"notes": ["Those differ slightly, which adds to the error of any difference between the runs, and can by itself fail a check.", "The field's k-mesh was a little too coarse. So HSE06's response is corrected by two thirds of the change that r²SCAN shows from that mesh to a converged one, since HSE06's electronic permittivity changed by about that share in our tests. Uncorrected, the mean electronic permittivity is 13.06."]}, "run_times": {"this_property": ["HSE06 single point (12 atoms, 36 k-points): 12 s on 16 vCPUs (AMD EPYC).", "HSE06 DFPT permittivity and Born charges with their ground state (12 atoms, 36 k-points): 7.9 min on 16 vCPUs (AMD EPYC).", "r²SCAN DFPT permittivity and Born charges with their ground state (12 atoms, 36 k-points): 4.0 min on 4 vCPUs (Intel Xeon).", "r²SCAN DFPT permittivity and Born charges with their ground state (12 atoms, 96 k-points, further k-points of its own for the field's response): 15 s on 16 vCPUs (AMD EPYC).", "Together these used 2.5 vCPU-hours."]}}